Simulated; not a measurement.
{"formula": "Ca3YIn4", "space_group": "P4/mmm", "property": "orbital make-up of the electronic states", "method": {"name": "r²SCAN, with Löwdin's projections of the states", "program": "our DFT code", "known_error": "In our tests on 61 crystals, our DFT code and VASP agreed within 0.05 eV on a centre and 1 point on a share nine times in ten, but another choice of orbitals often changes a share by 10 to 60% of itself, and typically moves a centre by 0.1 eV, or by 0.3 for an early metal's d and 0.7 for a metal's p."}, "notes": ["Our DFT code projects the states on free atoms' orbitals, made orthogonal by Löwdin's method, and our own script averages over energy, so counts and shares are approximate.", "A shell's centre is the mean energy of the middle 80% of its filled states, over all its element's atoms, and its marks are the means around their 10% and 90% points. Its count includes its share of the bonds, so a formally empty shell has one too.", "Energies are from the Fermi level, and states are counted down to −17 eV. A shell may have gaps between its marks, so its centre is a mean and needn't be a level. Weight in a distant band can pull a mark far out, and the centre too.", "Densities of states are of both spins, and are converged to about 5%, except beside narrow peaks and in dips. Those at the Fermi level are averaged over about 0.1 eV, so beside a steep edge they take in its tail.", "The rest of the states lies in shells that aren't named, such as most elements' outer s, or in no orbital, as between the atoms. Most metals' empty p shells aren't projected on, so their neighbours' counts and shares take in part of that weight.", "The empty d shell of Ca is projected on for the shares, and not for the counts.", "The d shells of Ca and Y are wide enough to take in part of the neighbours' states, so their weight in the filled states and at the Fermi level can be too high.", "These states are calculated without spin–orbit coupling, which would split In 5p."], "values": {"filled_shells": {"Y 4d": {"electrons_per_atom": 2.1, "centre_eV": -1.98, "lower_mark_eV": -5.5, "upper_mark_eV": -0.2}, "In 5s": {"electrons_per_atom": 1.5, "centre_eV": -5.44, "lower_mark_eV": -6.9, "upper_mark_eV": -2.6}, "In 5p": {"electrons_per_atom": 2.6, "centre_eV": -1.73, "lower_mark_eV": -4.6, "upper_mark_eV": -0.4}}, "states_at_the_fermi_level_per_eV_per_atom": 0.46, "mean_states_per_eV_per_atom_in_ranges_from_the_fermi_level": {"−1.5 to 0 eV": 0.55, "−0.3 to 0 eV": 0.47, "0 to 0.3 eV": 0.41, "0 to 1.5 eV": 0.59}, "shares_at_the_fermi_level_percent": {"In 5p": 42, "Y 4d": 25, "Ca 3d": 24, "In 5s": 4, "the rest": 4}, "states_at_the_fermi_level_per_eV_per_atom_of_its_element": {"Ca 3d": 0.3, "Y 4d": 0.94, "In 5s": 0.041, "In 5p": 0.39}}, "structure": {"cell": {"a": 3.8, "c": 15.411}, "sites": [["Ca", "1a", 0, 0, 0], ["Ca", "2g", 0, 0, 0.2525], ["Y", "1b", 0, 0, 0.5], ["In", "2h", 0.5, 0.5, 0.1275], ["In", "2h", 0.5, 0.5, 0.3799]], "relaxed_in": "r²SCAN", "starting_structure": "a calculated one from the Alexandria database"}, "ground_state": {"method": "r²SCAN", "program": "our DFT code", "energy_above_hull_meV_per_atom": 6, "magnetic_order": "none"}, "notes_on_the_results": {"notes": ["Within 1.5 eV of the Fermi level the density of states, per eV and atom and averaged over about 0.1 eV, is highest (1.11) at the upper end of that range. Within 1.5 eV of the Fermi level it is lowest (0.39) at +0.20 eV."]}, "run_times": {"this_property": ["Our DFT code, r²SCAN single point with density of states, 2 runs (8 atoms, 243 k-points, 1,445-point k-mesh for the density of states): 13 to 14 s each on 16 vCPUs (AMD EPYC).", "Of these, the runs added for the analysis of the shells (methods run: r²SCAN) used 3.7 vCPU-minutes.", "Of these, the runs added for the analysis of the Fermi level (methods run: r²SCAN) used 3.5 vCPU-minutes.", "A calculation may also rest on runs that weren't added for it."]}}